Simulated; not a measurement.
{"formula": "CuAl3As2Se2", "space_group": "P-4m2", "property": "large polarons", "method": {"name": "r²SCAN, by Fröhlich's model and Feynman's solution of it, from the band masses, the Born charges and the vibrations at Γ", "program": "dft", "known_error": "In our tests on six simple semiconductors and halides, the electrons' coupling lay within 20% of the value that follows from measurements in five (listed by Devreese, arXiv:cond-mat/0004497) and was half of it in CuCl (whose measured phonon we took from memory), and holes, edges of d or f bands and compounds of Pb, Bi or Po weren't tested."}, "notes": ["Spin–orbit coupling is left out. Where an edge is made of the levels of As or Se, other than s levels, it can change that carrier's mass severalfold, and the other values change with the mass.", "Masses are in electron masses, at the polar phonons' energy from each band edge, and α is the Fröhlich coupling. The model leaves out short-range forces, which can trap a carrier whatever its α.", "The remaining notes are on the crystal's structure and ground state.", "r²SCAN puts Cu's and Ag's filled d levels too high, so such a compound's gap is typically 0.6 to 1.1 eV too narrow, and can close."], "caution": "Some of these results are doubtful; see the notes after them.", "structure": {"cell": {"a": 3.973, "c": 11.272}, "sites": [["Cu", "1a", 0, 0, 0], ["Al", "1d", 0, 0, 0.5], ["Al", "2f", 0.5, 0.5, 0.247], ["As", "2g", 0, 0.5, 0.3728], ["Se", "2g", 0, 0.5, 0.8779]], "relaxed_in": "r²SCAN", "starting_structure": "a calculated one, made by putting other elements into a structure from the Materials Project or the Crystallography Open Database and relaxing it with the learned potential PET-OMat"}, "values": {"electron_frohlich_coupling": null, "electron_polaron_binding_meV": null, "electron_polaron_mass_m_e": null, "hole_frohlich_coupling": 0.484, "hole_polaron_binding_meV": 21, "hole_polaron_mass_m_e": 0.99, "mean_longitudinal_polar_phonon_meV": 43}, "ground_state": {"method": "r²SCAN", "program": "dft", "energy_above_hull_meV_per_atom": 10, "magnetic_order": "none"}, "notes_on_the_results": {"notes": ["ε∞ is 7.60 and ε₀ is 9.62, and 1/ε∞ − 1/ε₀, as a mean over directions, is 0.0276. The longitudinal polar modes that screen most lie between 23 and 50 meV.", "Electrons, at Γ: the conductivity mass is 0.44, and α uses ⟨√m⟩² = 0.57. Summed over the polar modes, α is 0.36, and with a mean phonon of 43 meV the length √(ħ/2mω) is 12.4 Å. The polaron is bound by 15.8 meV, and its mass is 0.49. With the band's anisotropy, the coupling adds to the polaron's mass, to first order, as α = 0.51 would in a round band. By direction and band, the masses run from about 0.30 to 41 or more, so one mass stands for them only roughly. The conductivity mass and the polaron's mass are unsure, since they depend on how the band is interpolated and averaged between the calculated directions. None of these numbers for the electrons counts as a value, since in r²SCAN another valley at M, or a flat stretch of the band, lies within 0.05 eV of their edge, and the model leaves that out.", "Holes, at Γ: the conductivity mass is 0.90, and α uses ⟨√m⟩² = 0.96, over 2 bands. Summed over the polar modes, α is 0.48, and with a mean phonon of 43 meV the length √(ħ/2mω) is 9.6 Å. The polaron is bound by 21.1 meV, and its mass is 0.99. With the band's anisotropy, the coupling adds to the polaron's mass, to first order, as α = 0.56 would in a round band. By direction and band, the masses run from about 0.21 to 6.3 or more, so one mass stands for them only roughly.", "Each band within 0.12 eV of an edge is calculated out to 0.4 Å⁻¹ from it, and interpolated smoothly between the calculated directions. The conductivity mass is from the carriers' mean squared speed in those bands, by Boltzmann's weights. Their kT is set to two fifths of the phonons' energy, so that a parabolic band's current would be carried at that energy.", "For the coupling and the range of masses, a band is taken as a parabola in each direction, which understates α and the polaron's mass where it flattens further out. Where it doesn't reach the phonons' energy, the parabola is fitted where it comes nearest to that, and is rough. In the coupling, a split-off band counts by its Boltzmann factor at 300 K, or is left out if it's over 0.04 eV away and flat in some direction. A polaron's mass is the conductivity mass times the factor that Feynman's whole solution gives for the ellipsoid that best fits its band.", "With so narrow a calculated gap, ε∞ and a light band's mass can be far off, and the polarons' values with them."]}, "run_times": {"this_property": ["r²SCAN DFPT Γ-point phonons, permittivity and Born charges with their ground state (8 atoms, 128 k-points, 128-point k-mesh for the field's response in a reduced basis): 6.2 min on 4 vCPUs (AMD EPYC 9R45).", "r²SCAN single point with band energies, 4 runs (8 atoms, 50 k-points): from 7 s (bands at 6 k-points) to 48 s (bands at 169 k-points) on 4 vCPUs, summing to 79 s.", "Together these used 30 vCPU-minutes."]}}